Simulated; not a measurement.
{"formula": "Cu4SnGe", "space_group": "Cmcm", "property": "Bader charges", "method": {"name": "r²SCAN, with Bader's analysis of the density", "program": "our DFT code", "known_error": "In our tests on over 100 crystals, our DFT code's and VASP's mean charges of an element differed by 0.01 e in the median, and by about 0.3 e at most, in perchlorates, where our DFT code's match a calculation with all the electrons."}, "notes": ["Sites are numbered by element in the order of the structure's list, and are given only where an element's atoms differ by 0.05 e or more.", "A Bader charge is not an oxidation state: in a salt it's usually smaller, and in an alloy it also counts how the atoms share the space.", "Our own script averages the atoms' charges, and gives any maximum of the density on a bond between two like atoms of a non-metal or metalloid to those atoms.", "Electrons between the atoms, as in an electride, count as an atom's unless the density has a maximum there.", "The values leave out spin–orbit coupling.", "The remaining notes are on the crystal's structure and ground state.", "r²SCAN puts grey tin, the reference for Sn, about 0.1 eV per atom too far below white tin, the metal (against the real difference in Mehl et al., arXiv:2010.07168). So a metal's formation energy can be about 0.1 eV too high for each Sn atom, as our fit to measured intermetallics also finds, with a wide scatter. That changes its energy above the hull only where elemental Sn is a competing phase."], "values": {"mean_charges_e": {"Cu": -0.03, "Sn": 0.24, "Ge": -0.11}, "charges_of_unlike_sites_e": {"Cu1": 0.04, "Cu2": 0.01, "Cu3": -0.09}, "mean_basin_volumes_Å3": {"Cu": 12.3, "Sn": 21.2, "Ge": 15.9}}, "structure": {"cell": {"a": 3.79, "b": 17.827, "c": 5.113}, "sites": [["Cu", "4a", 0, 0, 0], ["Cu", "4c", 0, 0.4264, 0.25], ["Cu", "8f", 0, 0.1423, 0.5001], ["Sn", "4c", 0, 0.2728, 0.25], ["Ge", "4c", 0, 0.5722, 0.25]], "relaxed_in": "r²SCAN", "starting_structure": "a calculated one from the Alexandria database"}, "ground_state": {"method": "r²SCAN", "program": "our DFT code", "energy_above_hull_meV_per_atom": 34, "magnetic_order": "none"}, "run_times": {"this_property": ["Our DFT code, r²SCAN single point with Bader charges (12 atoms, 560 k-points): 17 s on 16 vCPUs (AMD EPYC)."]}}